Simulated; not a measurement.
{"formula": "CaSb10O10S6", "space_group": "C2/c", "property": "point defect", "of": {"defect": "Ca on Sb's site", "site": ["Sb", "8f", 0.0601, 0.056, 0.0836]}, "method": {"name": "HSE06 supercell at one k-point, with the atoms held where r²SCAN left them after a search in PBEsol, and corrected for its size", "program": "VASP 6.6.1, with our DFT code for the band gap and the permittivities, and pydefect 0.10.1 for the correction"}, "notes": ["Only the nearest neighbours are listed, so longer bonds may be left out.", "The remaining notes are on the crystal's structure and ground state.", "The gap in r²SCAN is typically 20 to 30% too narrow, by our tests."], "caution": "Some of these results are doubtful; see the notes after them.", "structure": {"cell": {"a": 25.599, "b": 5.721, "c": 17.142, "beta": 117.58}, "sites": [["Ca", "4e", 0, 0.0513, 0.25], ["Sb", "8f", 0.0484, 0.4932, 0.9096], ["Sb", "8f", 0.0601, 0.056, 0.0836], ["Sb", "8f", 0.097, 0.3885, 0.7501], ["Sb", "8f", 0.1638, 0.1131, 0.4503], ["Sb", "8f", 0.2261, 0.4095, 0.1324], ["O", "8f", 0.0242, 0.1698, 0.4815], ["O", "8f", 0.0298, 0.3844, 0.1796], ["O", "8f", 0.0438, 0.1439, 0.6637], ["O", "8f", 0.0615, 0.2808, 0.8251], ["O", "8f", 0.0824, 0.2451, 0.3717], ["S", "8f", 0.1723, 0.0722, 0.3119], ["S", "8f", 0.1751, 0.2533, 0.6417], ["S", "8f", 0.2043, 0.4836, 0.9742]], "relaxed_in": "r²SCAN", "starting_structure": "a measured one from the Crystallography Open Database"}, "values": {"host_band_gap_eV": 2.5, "stable_charges": [0, -1], "further_charges_may_be_stable": true, "transition_levels": [{"charges": "0/-1", "above_valence_band_eV": null, "below_conduction_band_eV": null}]}, "ground_state": {"method": "r²SCAN", "program": "our DFT code", "energy_above_hull_meV_per_atom": 0, "magnetic_order": "none"}, "notes_on_the_results": {"notes": ["The perfect crystal gains by a distortion that a defect or a carrier set off in another calculation, so it is probably unstable at 0 K, and these numbers are for the undistorted form.", "Charges from +1 to −1 were calculated, in a supercell of 108 atoms whose images lie 11.4 Å apart. There, at one mean-value k-point, away from Γ, VASP relaxed eleven defect structures with PBEsol, and then, with r²SCAN, the best at each charge that the defect held. A relaxation stops, often at its first step in the second functional, once it is predicted to gain under 4 meV more in the first or 8 meV in the second, and that gain is counted. One that runs out of steps may have up to 50 meV left. The size correction (after Kumagai and Oba) uses a static permittivity taken as 15 to 26 by axis. In our DFT code's perturbation theory with r²SCAN a polar vibration is too near zero in frequency to fix the permittivity, and that vibration is taken as real and very soft. Of three sites it is on the one that is lowest at a charge of −1, by 0.01 and 0.13 eV in PBEsol. Its other charges were started only there, and on another site its levels may differ. Of the five sites that Sb has, only three were calculated.", "VASP then ran HSE06 on two of the defect's structures and on the perfect cell, with the atoms held. Those are the states that were stable in r²SCAN or might become so, and the hybrid hasn't tested any other charge. The valence-band top is the perfect cell's highest level, moved by r²SCAN's step from its k-point to the true top, and the gap of 2.5 eV is HSE06's by our DFT code. These values leave out spin–orbit coupling, which narrows the ground state's gap by 0.04 eV.", "As the Fermi level rises through the gap, the defect's charge goes from 0 to −1. (0/−1) isn't settled: at a charge of 0, the search for a trapped hole found only one that has at most a quarter of its orbital on any one atom, and whose depth this method can't give. Such a carrier can still be a small polaron that one atom shares with its neighbours. By r²SCAN or r²SCAN+rVV10, with the self-interaction taken out, most that we examined had over two thirds of their orbital on seven atoms. It isn't known whether the defect can turn positive.", "Counting from the valence-band top, the study from r²SCAN's energies, in the same gap, has (0/−1) not settled.", "At a charge of −1, it has 4 O at 2.26 to 2.57 Å and 1 S at 3.08 Å, where Sb had 3 O at 1.97 to 2.02 Å and 1 S at 3.17 Å, and lies 0.4 Å off the site, and one S atom has moved 1.3 Å towards the defect's site.", "These further numbers aren't settled. By HSE06's own states, at 0 and −1, (0/−1) lies 2.18 eV inside the valence band. The energy of a hole in a wide orbital depends on the cell. At its one k-point, the perfect crystal's highest filled level lies 0.05 eV below the valence-band top, and the hole gains up to 0.06 eV by exchange with itself.", "HSE06 often makes so wide a gap too narrow, by a few tenths of an eV or, in the widest, by over 2 eV, so levels may lie further from one edge or both than is given, and one just inside the true gap may be missed."], "on_the_method": {"known_error": "This sort of defect wasn't checked systematically, but donors' levels deeper than 0.1 eV were 0.3 eV from measured ones on average, and anion vacancies' 0.5 eV."}}, "run_times": {"this_property": ["Our DFT code, HSE06 single point with band energies (54 atoms, 5 k-points, bands at 4 k-points): 12 min on 32 vCPUs (AMD EPYC).", "Our DFT code, r²SCAN single point with band energies (54 atoms, 24 k-points, bands at 4 k-points): 27 s on 16 vCPUs (AMD EPYC).", "Our DFT code, r²SCAN DFPT Γ-point phonons, permittivity and Born charges with their ground state (54 atoms, 24 k-points, further k-points of its own for the field's response): 15 min on 16 vCPUs (AMD EPYC).", "Our DFT code, r²SCAN DFPT Γ-point phonons with their ground state (54 atoms, 60 k-points): 40 min on 16 vCPUs (AMD EPYC).", "pydefect, finite-size charge corrections, 21 runs: 2 to 8 s each on 4 vCPUs, summing to 71 s.", "Its runs, timed or not, include those on the perfect crystal, and the semilocal search for the defect's structures."]}}